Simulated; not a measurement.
{"formula": "Y3BiO7", "space_group": "P-1", "property": "electric field gradients and quadrupole couplings", "method": {"name": "r²SCAN", "program": "dft", "known_error": "In our tests on 74 crystals, 83 quadrupole couplings of various elements lay typically 10% from the measured ones, and within 25% four times in five, though small ones can be far off."}, "notes": ["The gradients are for atoms at rest. Vzz is the tensor's principal value of largest size. A coupling is the size of eQVzz/h, for the isotope's tabulated quadrupole moment Q (Stone, IAEA, INDC(NDS)-0833, 2021, and for Bi arXiv:2503.19488). A site's number counts its element's sites in the structure's order. The gradients are calculated with harder PAW data than usual, which can change the gradients at elements other than Bi by about a tenth.", "Spin–orbit coupling is left out, which can move the gradients at and beside Bi. In our tests it moved some heavy elements' by next to nothing, and Bi's in Bi₂Se₃ by over half.", "The remaining notes are on the crystal's structure and ground state.", "The gap in r²SCAN is typically 20 to 30% too narrow, by our tests."], "caution": "Some of these results are doubtful; see the notes after them.", "structure": {"cell": {"a": 6.497, "b": 6.487, "c": 7.644, "alpha": 73.1, "beta": 89.68, "gamma": 81.31}, "sites": [["Y", "2i", 0.2651, 0.4767, 0.3871], ["Y", "2i", 0.271, 0.463, 0.8827], ["Y", "2i", 0.462, 0.9945, 0.2516], ["Bi", "1a", 0, 0, 0], ["Bi", "1b", 0, 0, 0.5], ["O", "2i", 0.0672, 0.6516, 0.6206], ["O", "2i", 0.0741, 0.6709, 0.0364], ["O", "2i", 0.1208, 0.9013, 0.2755], ["O", "2i", 0.2964, 0.0711, 0.5145], ["O", "2i", 0.2996, 0.0759, 0.9517], ["O", "2i", 0.4436, 0.3516, 0.1671], ["O", "2i", 0.4545, 0.3624, 0.6554]], "relaxed_in": "r²SCAN", "starting_structure": "a guess, made by putting other elements into another crystal's structure, and relaxing or resizing it with learned potentials"}, "values": {"sites": {"Y1": {"Vzz_1e21_V_per_m2": -8.54, "asymmetry": 0.8}, "Y2": {"Vzz_1e21_V_per_m2": -6.08, "asymmetry": 0.92}, "Y3": {"Vzz_1e21_V_per_m2": -10.2, "asymmetry": 0.41}, "Bi1": {"Vzz_1e21_V_per_m2": 34.8, "asymmetry": 0.72, "Vzz_axis": "at 84° to its shortest bond (to O)", "isotope": "209Bi", "quadrupole_coupling_size_MHz": 355, "highest_NQR_line_MHz": 56.6}, "Bi2": {"Vzz_1e21_V_per_m2": 26.9, "asymmetry": 0.92, "Vzz_axis": "at 78° to its shortest bond (to O)", "isotope": "209Bi", "quadrupole_coupling_size_MHz": 275, "highest_NQR_line_MHz": 42.5}, "O1": {"Vzz_1e21_V_per_m2": 9.48, "asymmetry": 0.11, "isotope": "17O", "quadrupole_coupling_size_MHz": 5.87, "highest_NQR_line_MHz": 1.76}, "O2": {"Vzz_1e21_V_per_m2": 10.7, "asymmetry": 0.11, "isotope": "17O", "quadrupole_coupling_size_MHz": 6.63, "highest_NQR_line_MHz": 1.98}, "O3": {"Vzz_1e21_V_per_m2": -7.5, "asymmetry": 0.73, "isotope": "17O", "quadrupole_coupling_size_MHz": 4.64, "highest_NQR_line_MHz": 1.28}, "O4": {"Vzz_1e21_V_per_m2": 9.99, "asymmetry": 0.15, "isotope": "17O", "quadrupole_coupling_size_MHz": 6.18, "highest_NQR_line_MHz": 1.85}, "O5": {"Vzz_1e21_V_per_m2": 8.17, "asymmetry": 0.13, "isotope": "17O", "quadrupole_coupling_size_MHz": 5.05, "highest_NQR_line_MHz": 1.51}, "O6": {"Vzz_1e21_V_per_m2": -2.0, "asymmetry": 0.81, "isotope": "17O", "quadrupole_coupling_size_MHz": 1.24, "highest_NQR_line_MHz": 0.339}, "O7": {"Vzz_1e21_V_per_m2": -2.39, "asymmetry": 0.28, "isotope": "17O", "quadrupole_coupling_size_MHz": 1.48, "highest_NQR_line_MHz": 0.438}}}, "ground_state": {"method": "r²SCAN", "program": "dft", "energy_above_hull_meV_per_atom": 0, "magnetic_order": "none"}, "notes_on_the_results": {"notes": ["By Löwdin's projections, Bi1's p orbital along the axis of Vzz holds 0.56 electrons, and the two across it 0.57 each on average; Bi2's p orbital along the axis of Vzz holds 0.56 electrons, and the two across it 0.57 each on average. These counts move charge from anions to cations, so they compare only between sites with like neighbours, and to about 0.03 electron. So small an imbalance says little about the gradient.", "Where the asymmetry is near 1, Vzz's sign and axis say little.", "The remaining notes are on the crystal's structure and ground state.", "Learned potentials relaxed some other structures of this formula and put them higher, and DFT didn't calculate them, so one may still be lower."]}, "run_times": {"this_property": ["r²SCAN single point with electric field gradients (22 atoms, 144 k-points, 800 eV cutoff): 17 s on 16 vCPUs (AMD EPYC).", "r²SCAN single point (22 atoms, 144 k-points): 36 s on 16 vCPUs (AMD EPYC).", "Together these used 14 vCPU-minutes."]}}